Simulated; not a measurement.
{"formula": "Y2TiRuSi2", "space_group": "P-4m2", "property": "band gap", "method": {"name": "HSE06, without phonons or spin–orbit coupling", "program": "dft", "known_error": "In our tests HSE06 closed several narrow gaps, of up to 0.3 eV, and an optical one of 0.75 eV. A zero can also be false where the real crystal has a lower symmetry."}, "caution": "The crystal's structure or ground state is in some doubt; see the notes after the results.", "values": {"band_gap_eV": 0.0}, "structure": {"cell": {"a": 3.944, "c": 7.465}, "sites": [["Y", "2g", 0, 0.5, 0.3462], ["Ti", "1a", 0, 0, 0], ["Ru", "1b", 0.5, 0.5, 0], ["Si", "2g", 0, 0.5, 0.7782]], "relaxed_in": "r²SCAN", "starting_structure": "a calculated one from the Open Quantum Materials Database"}, "ground_state": {"method": "r²SCAN", "program": "dft", "energy_above_hull_meV_per_atom": 64, "band_gap_eV": 0.0, "magnetic_order": "ferrimagnetic", "kind_of_order_is_decided_in_this_method": false}, "notes_on_the_results": {"notes": ["Neither spin has a gap at the Fermi level in HSE06.", "The remaining notes are on the crystal's structure and ground state.", "The magnetic order is undecided, since the lowest states are too close to rank with confidence. DFT often gives a metal weak moments that the real one lacks, so this one's may not be real."]}, "run_times": {"this_property": ["HSE06 single point with band energies (6 atoms, 128 k-points, bands at 5 k-points, spin-polarised): 39 s on 16 vCPUs (AMD EPYC)."]}}